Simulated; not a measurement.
{"formula": "SrCa4Zn2", "space_group": "P2_1/m", "property": "relaxed structure and formation energy", "method": {"name": "r²SCAN", "program": "dft", "known_error": "On alloys and other crystals with few anions or none in our tests, it missed measured formation enthalpies by 0.05 eV per atom and volumes by 1.5% on average. Its competing phases and elements may have used any of our builds. Put on one zero, their energies agreed within 0.13 meV per atom in nine of ten, but about one magnetic run in fifty ended in another state."}, "notes": ["A learned potential took the relaxation's first steps, and DFT finished it. No distortion of lower symmetry was looked for, except any that an order of spins or orbitals brings, so the crystal may be unstable against one.", "The hull is built from a list of measured and predicted phases of these elements, in the same method. Most of those were relaxed by a learned potential and then loosely by DFT, which in a few left the potential's cell as it was.", "The states at the Fermi level are averaged over about 0.1 eV.", "A label such as Ca1 counts that element's sites, in the structure's order.", "The formation energy is relative to fcc Sr (ferromagnetic in r²SCAN, unlike the real metal; the moments lower that metal by about 8 meV per Sr atom), fcc Ca and hcp Zn.", "Our list of phases has no other structure of this formula, so none was compared."], "caution": "Some of these results are doubtful; see the notes after them.", "structure": {"cell": {"a": 8.399, "b": 6.88, "c": 9.067, "beta": 112.28}, "sites": [["Sr", "2e", -0.0027, 0.25, 0.1499], ["Ca", "2e", 0.3912, 0.25, 0.02], ["Ca", "2e", 0.6574, 0.25, 0.7331], ["Ca", "4f", 0.2384, 0.5002, 0.5778], ["Zn", "2e", 0.0258, 0.25, 0.7334], ["Zn", "2e", 0.4179, 0.25, 0.3779]], "relaxed_in": "r²SCAN", "before_relaxation": {"source": "a calculated one from the Alexandria database", "space_group": "P2_1/m", "cell": {"a": 8.505, "b": 6.876, "c": 8.935, "beta": 111.88}, "sites": [["Sr", "2e", 0.0025, 0.25, 0.1517], ["Ca", "2e", 0.3945, 0.25, 0.0198], ["Ca", "2e", 0.6555, 0.25, 0.7383], ["Ca", "4f", 0.2394, 0.5007, 0.5814], ["Zn", "2e", 0.0217, 0.25, 0.7357], ["Zn", "2e", 0.4184, 0.25, 0.3788]]}}, "values": {"formation_energy_eV_per_atom": -0.098, "energy_above_hull_meV_per_atom": 50, "cohesive_energy_eV_per_atom": 1.97, "band_gap_eV": 0.0, "states_at_fermi_level_per_eV_per_atom": 0.76, "unenhanced_sommerfeld_coefficient_mJ_per_K2_per_mol_of_atoms": 1.79, "density_g_per_cm3": 2.59, "volume_Å3_per_atom": 34.63, "magnetic_order": "ferromagnetic", "kind_of_order_is_decided_in_this_method": false, "net_moment_μB_per_formula_unit": 0.34, "dimensions_of_bonding": 3, "is_polar": false, "nearest_neighbours_Å": {"Ca–Zn": 3.08, "Sr–Zn": 3.35}, "neighbours": {"Sr": "4 Zn (1 at 3.35, 2 at 3.63 and 1 at 3.87 Å) and 6 Ca at 3.78 to 4.08 Å", "Ca1": "2 Zn at 3.17 and 3.18 Å (121° apart), 1 Sr at 3.91 Å and 9 Ca at 3.98 to 4.21 Å", "Ca2": "4 Zn (1 at 3.08, 1 at 3.09 and 2 at 3.57 Å, the nearest two 105° apart), 5 Ca (4 at 3.68 and 1 at 4.02 Å) and 1 Sr at 3.78 Å", "Ca3": "4 Zn at 3.17 to 3.33 Å, 7 Ca at 3.44 to 4.16 Å and 2 Sr at 4.02 and 4.08 Å", "Zn1": "6 Ca at 3.09 to 3.33 Å and 3 Sr (2 at 3.63 and 1 at 3.87 Å)", "Zn2": "8 Ca at 3.08 to 3.57 Å and 1 Sr at 3.35 Å"}, "lowest_mixture_of_other_formulas": [{"formula": "Ca5Zn3", "space_group": "I4/mcm", "share_of_atoms": 0.571, "formation_energy_eV_per_atom": -0.191, "structure_is_from": "the Materials Project"}, {"formula": "Sr2Ca", "space_group": "P-3m1", "share_of_atoms": 0.214, "formation_energy_eV_per_atom": -0.01, "structure_is_from": "our own calculations"}, {"formula": "Ca2Zn", "space_group": "I4/mmm", "share_of_atoms": 0.214, "formation_energy_eV_per_atom": -0.171, "structure_is_by_analogy": true}], "energy_above_that_mixture_meV_per_atom": 50}, "notes_on_the_results": {"notes": ["The magnetic order is undecided, since a rougher run with opposed spins, which are slight within the atomic spheres, ended near or below parallel spins and wasn't followed up. DFT often gives a metal weak moments that the real one lacks, so this one's may not be real."]}, "run_times": {"relaxation_and_ground_state": ["The learned potential PET-MAD, first guess at the structure, which DFT may not use (14 atoms): 10 s on 4 vCPUs (AMD EPYC).", "r²SCAN single point, 2 runs (14 atoms): 23 s (72 k-points, light settings) and 80 s (24 k-points, spin-polarised) on 4 vCPUs (AMD EPYC).", "r²SCAN single point, 12 runs: from 17 s (14 atoms, 180 k-points) to 78 s (14 atoms, 72 k-points, spin-polarised, light settings) on 16 vCPUs, summing to 7.3 min.", "r²SCAN relaxation, 3 runs (14 atoms): from 15 s (90 k-points, 4 steps) to 94 s (90 k-points, spin-polarised, 5 steps) on 16 vCPUs (AMD EPYC), summing to 2.1 min.", "r²SCAN single point with band energies (14 atoms, 180 k-points, bands at 165 k-points, spin-polarised): 1.7 min on 16 vCPUs (AMD EPYC).", "Together these used 3.1 vCPU-hours."]}}